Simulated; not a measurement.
{"formula": "ScMg3Ni4", "space_group": "P4/mmm", "property": "optical response and colour of a metal", "method": {"name": "r²SCAN", "program": "dft", "known_error": "In our tests on 21 metals, its reflectance near 633 nm missed the measured one by 4 percentage points in the median, but by 19 to 28 in copper, TiN and AuAl₂, and in an earlier test by 38 in VN."}, "notes": ["The spectrum is that of independent particles, without local fields or spin–orbit coupling. The free electrons' damping isn't calculated, but taken as 0.1 eV. The transitions between bands are smeared by 0.1 eV, and their lifetimes, which would smooth peaks and dips, are left out.", "A reflectance is a flat surface's at normal incidence, and the colour is that of its mirror reflection in daylight. They and ε are means over polarisations. The film is free-standing and has that mean ε, and the sunlight is AM1.5G. The sphere is far smaller than the wavelength, and a value for a range is a mean over photon energy. The dip is the lowest clear local minimum from 390 to 750 nm, and its place is only rough.", "These are the figures of the magnetic order that is given, and can change much with that order. The plasma energy and colour can be far off if the moments are false.", "The lowest plasmon is taken as the first energy at which ε₁ rises through zero with an ε₂ under 2, or under 5 if that zero is sharp. The strongest peak of energy loss can lie far higher. Over 8 eV ε₁ often grazes zero, so the plasmon can be many eV wide, and another zero could have counted. Its energy hasn't been tested against measurement."], "caution": "The crystal's structure or ground state is in some doubt; see the notes after the results.", "values": {"unscreened_plasma_energy_of_free_electrons_eV": 5.08, "least_unscreened_plasma_energy_over_polarisations_eV": 5.0, "polarisation_of_plasmon_and_onset": "none, as they are those of the mean ε", "lowest_plasmon_eV": 13.84, "interband_onset_eV": null, "reflectance_percent": {"450 nm": 40, "550 nm": 53, "633 nm": 61, "650 nm": 61}, "permittivity_at_633_nm": {"ε1": -7.2, "ε2": 13}, "dip_in_reflectance": {"wavelength_nm": 440, "reflectance_percent": 39}, "interband_ε2": {"0.5 eV": 78, "0.75 eV": 34, "1 eV": 24, "1.25 eV": 21, "1.5 eV": 16, "2 eV": 12, "3 eV": 12, "5 eV": 5.5}, "plasmonic_quality_−ε1/ε2_at_633_nm": 0.56, "colour_CIELAB": {"L*": 78, "a*": 3, "b*": 13, "C*": 14}, "sunlight_absorbed_by_an_opaque_piece_percent": 36, "daylight_through_a_10_nm_film_percent": 38, "width_of_hyperbolic_range_eV": 0.0, "absorption_of_a_small_sphere_in_water_um2_per_um3": {"400 to 700 nm": 22, "700 to 1350 nm": 5.6}, "mean_interband_ε2_from_800_to_2500_nm": 30}, "structure": {"cell": {"a": 3.087, "c": 11.989}, "sites": [["Sc", "1a", 0, 0, 0], ["Mg", "1b", 0, 0, 0.5], ["Mg", "2g", 0, 0, 0.2543], ["Ni", "2h", 0.5, 0.5, 0.1267], ["Ni", "2h", 0.5, 0.5, 0.3765]], "relaxed_in": "r²SCAN", "starting_structure": "a calculated one from the Alexandria database"}, "ground_state": {"method": "r²SCAN", "program": "dft", "energy_above_hull_meV_per_atom": 101, "magnetic_order": "ferromagnetic"}, "notes_on_the_results": {"notes": ["The free electrons' plasma energy is 5.08 eV (5.0 across c and 5.2 along c). The mean ε₁ first rises through zero at 2.70 eV, but with an ε₂ of 9.4 that is too damped to count as a plasmon. The lowest zero that is sharp, or has little loss, is the plasmon at 13.84 eV.", "Up to 8 eV, the mean ε₂ of the transitions between bands has a local peak of 15 at 3.3 eV. It is already over 1 at 0.3 eV, the lowest energy that is looked at, so no onset is given. A clear window, in which it stays under 1 just above the plasmon, is looked for only where the plasmon lies under 5 eV.", "At 633 nm, depending on the polarisation, it reflects 58% across c and 66% along c, a contrast of 7 points by the unrounded values.", "Between 0.5 and 5 eV, a small sphere of it in water absorbs with its most prominent peak at 2.53 eV, where its cross-section for each volume is 28 μm² per μm³ and ε is −2.0 + 6.8i for the polarisation that absorbs most. By 5 eV that cross-section has risen further, to 93. The sphere's plasmon needs ε₁ near −3.5 and a small ε₂.", "From 3.24 eV to 3.35 eV, ε₁ is negative for one polarisation and positive for another, and that is the widest of several such stretches. But to count as hyperbolic it has to be larger in size than ε₂ in both, and no such range is 0.05 eV wide. Within that stretch it comes nearest at 3.30 eV, where ε is −1.1 + 16i across c and 0.77 + 13i along c.", "The remaining notes are on the crystal's structure and ground state.", "DFT often gives a metal weak moments that the real one lacks, so this one's may not be real."]}, "run_times": {"this_property": ["r²SCAN single point with independent-particle optics (8 atoms, 968 k-points, 484-point k-mesh for the optics, 121 bands, k·p interpolation between the k-points, spin-polarised): 4.2 min on 4 vCPUs (Intel Xeon)."]}}